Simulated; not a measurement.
{"formula": "FeNiGe4", "space_group": "I4/mcm", "property": "orbital make-up of the electronic states", "method": {"name": "r²SCAN, with Löwdin's projections of the states", "program": "our DFT code", "known_error": "In our tests on 61 crystals, our DFT code and VASP agreed within 0.05 eV on a centre and 1 point on a share nine times in ten, but another choice of orbitals often changes a share by 10 to 60% of itself, and typically moves a centre by 0.1 eV, or by 0.3 for an early metal's d and 0.7 for a metal's p."}, "notes": ["Our DFT code projects the states on free atoms' orbitals, made orthogonal by Löwdin's method, and our own script averages over energy, so counts and shares are approximate.", "A shell's centre is the mean energy of the middle 80% of its filled states, over all its element's atoms, and its marks are the means around their 10% and 90% points. Its count includes its share of the bonds, so a formally empty shell has one too.", "Energies are from the Fermi level, and states are counted down to −12 eV, or −17 for Ge 4s and Ge 4p. A shell may have gaps between its marks, so its centre is a mean and needn't be a level. Weight in a distant band can pull a mark far out, and the centre too.", "Densities of states are of both spins, and are converged to about 5%, except beside narrow peaks and in dips. Those at the Fermi level are averaged over about 0.1 eV, so beside a steep edge they take in its tail.", "The rest of the states lies in shells that aren't named, such as most elements' outer s, or in no orbital, as between the atoms. Most metals' empty p shells aren't projected on, so their neighbours' counts and shares take in part of that weight.", "The remaining notes are on the crystal's structure and ground state.", "r²SCAN puts the magnetic metals Cr, Fe and Co too low in energy beside many of their compounds, so one that has been made can seem unstable, most of all where that element is among its competing phases.", "r²SCAN can give a metal moments that are too large, or that the real one lacks, and can choose the wrong order."], "structure": {"cell": {"a": 5.777, "c": 10.377}, "sites": [["Fe", "4a", 0, 0, 0.25], ["Ni", "4c", 0, 0, 0], ["Ge", "16l", 0.1564, 0.6564, 0.1283]], "relaxed_in": "r²SCAN", "starting_structure": "a calculated one from the Alexandria database"}, "values": {"filled_shells": {"Fe 3d": {"electrons_per_atom": 6.9, "centre_eV": -2.41, "lower_mark_eV": -4.6, "upper_mark_eV": -0.7}, "Ni 3d": {"electrons_per_atom": 8.9, "centre_eV": -2.41, "lower_mark_eV": -4.1, "upper_mark_eV": -1.1}, "Ge 4s": {"electrons_per_atom": 1.5, "centre_eV": -8.72, "lower_mark_eV": -12.4, "upper_mark_eV": -3.2}, "Ge 4p": {"electrons_per_atom": 2.7, "centre_eV": -4.36, "lower_mark_eV": -10.1, "upper_mark_eV": -1.1}}, "states_at_the_fermi_level_per_eV_per_atom": 0.34, "mean_states_per_eV_per_atom_in_ranges_from_the_fermi_level": {"−1.5 to 0 eV": 0.64, "−0.3 to 0 eV": 0.36, "0 to 0.3 eV": 0.43, "0 to 1.5 eV": 0.42}, "shares_at_the_fermi_level_percent": {"Ge 4p": 36, "Fe 3d": 32, "Ni 3d": 19, "Ge 4s": 8, "the rest": 5}, "states_at_the_fermi_level_per_eV_per_atom_of_its_element": {"Fe 3d": 0.65, "Ni 3d": 0.39, "Ge 4s": 0.039, "Ge 4p": 0.18}}, "ground_state": {"method": "r²SCAN", "program": "our DFT code", "energy_above_hull_meV_per_atom": 178, "magnetic_order": "antiferromagnetic"}, "notes_on_the_results": {"notes": ["Within 1.5 eV of the Fermi level the density of states, per eV and atom and averaged over about 0.1 eV, is highest (1.02) at −1.20 eV. Within 1.5 eV of the Fermi level it is lowest (0.32) at −0.05 eV."]}, "run_times": {"this_property": ["Our DFT code, r²SCAN single point with density of states (12 atoms, 7×7×7 k-mesh, 13×13×13 k-mesh for the density of states, spin-polarised): 99 s on 16 vCPUs (Intel Xeon)."]}}